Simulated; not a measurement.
{"formula": "AgPd3Te6", "space_group": "R3", "property": "Bader charges", "method": {"name": "r²SCAN+rVV10, with Bader's analysis of the density", "program": "our DFT code", "known_error": "In our tests on over 100 crystals, our DFT code's and VASP's mean charges of an element differed by 0.01 e in the median, and by about 0.3 e at most, in perchlorates, where our DFT code's match a calculation with all the electrons."}, "notes": ["A Bader charge is not an oxidation state: in a salt it's usually smaller, and in an alloy it also counts how the atoms share the space.", "Our own script averages the atoms' charges, and gives any maximum of the density on a bond between two like atoms of a non-metal or metalloid to those atoms.", "Electrons between the atoms, as in an electride, count as an atom's unless the density has a maximum there.", "The values leave out spin–orbit coupling."], "structure": {"cell": {"a": 7.124, "c": 17.14}, "sites": [["Ag", "3a", 0, 0, 0], ["Pd", "3a", 0, 0, 0.207], ["Pd", "3a", 0, 0, 0.5225], ["Pd", "3a", 0, 0, 0.7197], ["Te", "9b", 0.0119, 0.657, 0.782], ["Te", "9b", 0.0452, 0.351, 0.2835]], "relaxed_in": "r²SCAN+rVV10", "starting_structure": "a calculated one from the Alexandria database"}, "values": {"mean_charges_e": {"Ag": 0.14, "Pd": -0.14, "Te": 0.05}, "mean_basin_volumes_Å3": {"Ag": 20.1, "Pd": 18.5, "Te": 29.3}}, "ground_state": {"method": "r²SCAN+rVV10", "program": "our DFT code", "energy_above_hull_meV_per_atom": 105, "magnetic_order": "none"}, "run_times": {"this_property": ["Our DFT code, r²SCAN+rVV10 single point with Bader charges (10 atoms, 7×7×7 k-mesh): 38 s on 16 vCPUs (Intel Xeon)."]}}